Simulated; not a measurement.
{"material": "Ta(110) on MgO(110) (rock salt structure)", "family": "metal films on oxides and halides", "design": {"metal": "Ta(110)", "substrate": "MgO(110)"}, "interface": "Ta(110) on MgO(110) (rock salt structure)", "metal_structure": "bcc", "model": "A clean film on a clean face, at 0 K. It is strained to a common cell with at least six of its atoms to a layer, and never to a smaller one or a multiple of that, even where the two lattices match, so it usually meets the face at many different sites. The work of adhesion is the work to part them, or twice the metal's surface energy if that is less. The contact angle follows from it by the Young–Dupré equation.", "method": "r²SCAN+rVV10 with PAW at 450 eV, in the DFT code. The learned potential PET-MAD searched for the face's reconstruction and the film's placing, and DFT relaxed the lowest that it found, with the ceramic's lower half held and the film's outer layers rigid. There is no dipole correction. Each material's crystal and surface energy, and an insulator's band edges, were calculated once beforehand, and aren't among this design's timed runs.", "check_against_measurements": {"summary": "The work of adhesion was compared with published wetting, mostly read at second hand (Harding 1970, Ogino 1973, Li 1992, Gladkikh 2015, and others). Nearly all is of liquid drops, whose works were divided by 0.78, the median ratio of the liquids' measured tensions to the calculated surface energies. On 46 pairs, changes were 0.73 J/m² off, against 0.84 for predicting none, but changes of substrate alone were no better than predicting none, and Fe, Co and Ni on silica came out about 1 J/m² too low. So the least change is supported only for a change of metal. A single contact angle, fitted to all pairs, does better, at 0.60. Pairs that reacted in the laboratory were left out, though some are allowed here, such as Ti on MgO. The angle was not scored, and the height and the barrier are unchecked. Three pairs that were found later, on Y₂O₃ and BaTiO₃, were missed by 0.4 to 0.6 J/m², and leave those figures nearly as they are. Only 16 of the listed crystals were compared, so the rest are unchecked, as are films of Sb, Bi and compounds.", "properties": {"work of adhesion": {"bar": "missed, with an error in a change of 0.73 J/m² where at most 0.45 was allowed, and 73% of signs right where 80% were needed", "least_change_taken_as_resolved": "0.8 J/m²"}}, "failed": {"a work of adhesion's change between two substrates": "an error in a change of 0.68 J/m², against a bar of 0.45 and 0.60 for predicting no change"}}, "work_of_adhesion_J_per_m2": 2.28, "work_to_part_J_per_m2": 2.28, "work_to_part_before_sides_relax_J_per_m2": 2.9, "work_to_part_by_PET_MAD_J_per_m2": 1.95, "contact_angle_degrees": 102, "metal_surface_energy_J_per_m2": 2.86, "ceramic_surface_energy_mean_of_both_faces_J_per_m2": 2.67, "first_layer_above_highest_ceramic_atom_angstrom": 2.16, "first_layer_to_nearest_ceramic_atom": {"Ta–O": {"least_angstrom": 2.1, "mean_angstrom": 2.69}, "Ta–Mg": {"least_angstrom": 2.71, "mean_angstrom": 2.87}}, "area_angstrom2": 87.1, "film_principal_strains": [0.0449, -0.013], "angle_as_laid_between_film_shortest_in_plane_bond_and_face_shortest_repeat_degrees": 32.2, "k_mesh": [3, 3, 1], "electron_barrier_with_HSE06_edges_eV": 2.39, "ceramic_HSE06_gap_on_its_mesh_eV": 6.61, "barrier_range_over_the_middle_atoms_eV": 0.32, "barrier_definition": "The bulk's HSE06 conduction edge, lined up on the electrostatic potential at the slab's middle atoms, less the slab's r²SCAN+rVV10 Fermi level. The range is the span of those atoms' line-ups. That span is between single sites of a thin, relaxed slab, and isn't the mean's error. In 101 test designs the innermost atoms alone moved the mean by at most about 0.25 eV.", "bulk_HSE06_and_r2SCAN_edges_seconds_on_16_CPUs": 3, "structure_relaxed_by_PET_MAD": {"cell_angstrom": [[2.966, 8.39, 0.0], [-8.899, 4.195, 0.0], [0.0, 0.0, 27.639]], "elements": ["O", "O", "O", "O", "O", "O", "O", "Mg", "Mg", "Mg", "Mg", "Mg", "Mg", "Mg", "O", "O", "O", "O", "O", "O", "O", "Mg", "Mg", "Mg", "Mg", "Mg", "Mg", "Mg", "O", "O", "O", "O", "O", "O", "O", "Mg", "Mg", "Mg", "Mg", "Mg", "Mg", "Mg", "O", "O", "O", "O", "O", "O", "O", "Mg", "Mg", "Mg", "Mg", "Mg", "Mg", "Mg", "O", "O", "O", "O", "O", "O", "O", "Mg", "Mg", "Mg", "Mg", "Mg", "Mg", "Mg", "O", "O", "O", "O", "O", "O", "O", "Mg", "Mg", "Mg", "Mg", "Mg", "Mg", "Mg", "Ta", "Ta", "Ta", "Ta", "Ta", "Ta", "Ta", "Ta", "Ta", "Ta", "Ta", "Ta", "Ta", "Ta", "Ta", "Ta", "Ta", "Ta", "Ta", "Ta", "Ta", "Ta", "Ta", "Ta", "Ta", "Ta", "Ta", "Ta", "Ta", "Ta", "Ta", "Ta", "Ta", "Ta", "Ta", "Ta", "Ta", "Ta", "Ta", "Ta", "Ta", "Ta", "Ta", "Ta"], "positions_angstrom": [[-5.936, 6.295, 5.5], [-5.936, 10.49, 5.5], [-2.969, 6.295, 5.5], [-2.969, 10.49, 5.5], [-0.003, 2.1, 5.5], [-0.003, 6.295, 5.5], [-2.969, 2.1, 5.5], [-5.935, 4.195, 5.569], [-5.935, 8.39, 5.569], [-2.969, 4.195, 5.569], [-2.969, 8.39, 5.569], [2.964, 8.39, 5.569], [-0.002, 4.195, 5.569], [-0.002, 8.39, 5.569], [-4.452, 4.196, 6.916], [-4.452, 8.391, 6.916], [-1.485, 4.196, 6.916], [-1.485, 8.391, 6.916], [-7.418, 4.196, 6.916], [1.481, 4.196, 6.916], [1.481, 8.391, 6.916], [-4.451, 6.293, 6.87], [-4.451, 10.488, 6.87], [-1.484, 6.293, 6.87], [-1.484, 10.488, 6.87], [-7.417, 6.293, 6.87], [1.482, 6.293, 6.87], [-1.484, 2.097, 6.87], [-5.933, 6.293, 8.44], [-5.933, 10.488, 8.44], [-2.966, 6.293, 8.44], [-2.966, 10.488, 8.44], [-0.0, 2.098, 8.44], [-0.0, 6.293, 8.44], [-2.966, 2.098, 8.44], [-5.933, 4.195, 8.44], [-5.933, 8.39, 8.44], [-2.966, 4.195, 8.44], [-2.966, 8.39, 8.44], [0.0, 0.0, 8.44], [0.0, 4.195, 8.44], [0.0, 8.39, 8.44], [-4.452, 4.176, 9.942], [-4.452, 8.384, 9.892], [-1.482, 4.204, 9.934], [-1.484, 8.384, 9.934], [-7.416, 4.195, 9.942], [1.485, 4.202, 9.89], [1.488, 8.41, 9.94], [-4.456, 6.27, 9.876], [-4.452, 10.497, 9.873], [-1.483, 6.293, 9.876], [-4.449, 2.086, 9.884], [-7.414, 6.283, 9.872], [1.491, 6.314, 9.876], [-1.483, 2.109, 9.884], [-5.934, 6.241, 11.364], [-5.928, 10.538, 11.365], [-2.996, 6.274, 11.414], [-2.98, 10.45, 11.411], [0.015, 2.137, 11.407], [0.032, 6.315, 11.414], [-2.964, 2.099, 11.421], [-5.942, 4.155, 11.48], [-5.935, 8.388, 11.346], [-3.011, 4.189, 11.471], [-3.006, 8.355, 11.427], [2.979, 8.43, 11.476], [0.038, 4.232, 11.427], [0.05, 8.397, 11.471], [-4.521, 4.076, 12.999], [-4.559, 8.372, 12.773], [-1.494, 4.282, 12.852], [-1.468, 8.312, 12.852], [-7.414, 4.2, 13.005], [1.58, 4.208, 12.771], [1.564, 8.509, 12.993], [-4.514, 6.319, 12.815], [-4.482, 10.402, 12.785], [-1.483, 6.297, 12.772], [-1.519, 10.369, 12.808], [-7.381, 6.371, 12.782], [1.552, 6.264, 12.814], [-1.442, 2.218, 12.809], [-7.505, 17.045, 14.952], [-5.367, 15.276, 15.449], [-3.229, 13.282, 14.973], [-9.933, 15.766, 15.208], [-7.85, 13.633, 15.225], [-5.646, 11.92, 14.96], [-3.499, 9.94, 15.461], [-10.273, 12.344, 14.949], [-8.223, 10.28, 15.505], [-2.934, 16.793, 14.832], [-9.555, 19.113, 15.501], [-7.407, 18.891, 17.478], [-5.253, 16.961, 17.538], [-3.084, 15.077, 17.38], [-9.822, 17.34, 17.495], [-7.673, 15.436, 17.478], [-5.528, 13.497, 17.44], [-3.358, 11.71, 17.443], [-10.107, 13.958, 17.48], [-7.966, 12.056, 17.492], [-5.795, 10.122, 17.379], [-3.635, 8.238, 17.538], [-7.547, 17.175, 19.809], [-5.389, 15.268, 19.809], [-3.232, 13.361, 19.809], [-9.974, 15.65, 19.809], [-7.816, 13.743, 19.809], [-5.659, 11.836, 19.809], [-3.502, 9.929, 19.809], [-10.244, 12.217, 19.809], [-8.086, 10.31, 19.809], [-2.962, 16.794, 19.809], [-9.704, 19.082, 19.809], [-7.412, 18.891, 22.139], [-5.254, 16.984, 22.139], [-3.097, 15.078, 22.139], [-9.839, 17.366, 22.139], [-7.682, 15.459, 22.139], [-5.524, 13.552, 22.139], [-3.367, 11.645, 22.139], [-10.109, 13.933, 22.139], [-7.951, 12.026, 22.139], [-5.794, 10.12, 22.139], [-3.636, 8.213, 22.139]]}, "structure_relaxed_by_DFT": {"cell_angstrom": [[2.966, 8.39, 0.0], [-8.899, 4.195, 0.0], [0.0, 0.0, 27.639]], "elements": ["O", "O", "O", "O", "O", "O", "O", "Mg", "Mg", "Mg", "Mg", "Mg", "Mg", "Mg", "O", "O", "O", "O", "O", "O", "O", "Mg", "Mg", "Mg", "Mg", "Mg", "Mg", "Mg", "O", "O", "O", "O", "O", "O", "O", "Mg", "Mg", "Mg", "Mg", "Mg", "Mg", "Mg", "O", "O", "O", "O", "O", "O", "O", "Mg", "Mg", "Mg", "Mg", "Mg", "Mg", "Mg", "O", "O", "O", "O", "O", "O", "O", "Mg", "Mg", "Mg", "Mg", "Mg", "Mg", "Mg", "O", "O", "O", "O", "O", "O", "O", "Mg", "Mg", "Mg", "Mg", "Mg", "Mg", "Mg", "Ta", "Ta", "Ta", "Ta", "Ta", "Ta", "Ta", "Ta", "Ta", "Ta", "Ta", "Ta", "Ta", "Ta", "Ta", "Ta", "Ta", "Ta", "Ta", "Ta", "Ta", "Ta", "Ta", "Ta", "Ta", "Ta", "Ta", "Ta", "Ta", "Ta", "Ta", "Ta", "Ta", "Ta", "Ta", "Ta", "Ta", "Ta", "Ta", "Ta", "Ta", "Ta", "Ta", "Ta"], "positions_angstrom": [[-5.936, 6.295, 5.5], [-5.936, 10.49, 5.5], [-2.969, 6.295, 5.5], [-2.969, 10.49, 5.5], [-0.003, 2.1, 5.5], [-0.003, 6.295, 5.5], [-2.969, 2.1, 5.5], [-5.935, 4.195, 5.569], [-5.935, 8.39, 5.569], [-2.969, 4.195, 5.569], [-2.969, 8.39, 5.569], [2.964, 8.39, 5.569], [-0.002, 4.195, 5.569], [-0.002, 8.39, 5.569], [-4.452, 4.196, 6.916], [-4.452, 8.391, 6.916], [-1.485, 4.196, 6.916], [-1.485, 8.391, 6.916], [-7.418, 4.196, 6.916], [1.481, 4.196, 6.916], [1.481, 8.391, 6.916], [-4.451, 6.293, 6.87], [-4.451, 10.488, 6.87], [-1.484, 6.293, 6.87], [-1.484, 10.488, 6.87], [-7.417, 6.293, 6.87], [1.482, 6.293, 6.87], [-1.484, 2.097, 6.87], [-5.933, 6.293, 8.44], [-5.933, 10.488, 8.44], [-2.966, 6.293, 8.44], [-2.966, 10.488, 8.44], [0.0, 2.098, 8.44], [0.0, 6.293, 8.44], [-2.966, 2.098, 8.44], [-5.933, 4.195, 8.44], [-5.933, 8.39, 8.44], [-2.966, 4.195, 8.44], [-2.966, 8.39, 8.44], [0.0, 0.0, 8.44], [0.0, 4.195, 8.44], [0.0, 8.39, 8.44], [-4.454, 4.18, 9.928], [-4.454, 8.386, 9.894], [-1.481, 4.202, 9.917], [-1.485, 8.385, 9.917], [-7.416, 4.195, 9.937], [1.488, 4.2, 9.894], [1.488, 8.407, 9.928], [-4.457, 6.276, 9.876], [-4.453, 10.496, 9.875], [-1.483, 6.293, 9.877], [-4.45, 2.086, 9.879], [-7.413, 6.285, 9.874], [1.491, 6.31, 9.876], [-1.482, 2.11, 9.879], [-5.936, 6.248, 11.361], [-5.929, 10.532, 11.361], [-2.996, 6.276, 11.388], [-2.981, 10.459, 11.39], [0.015, 2.128, 11.389], [0.031, 6.311, 11.388], [-2.966, 2.099, 11.388], [-5.94, 4.162, 11.474], [-5.934, 8.39, 11.367], [-3.007, 4.192, 11.448], [-3.008, 8.359, 11.424], [2.973, 8.424, 11.473], [0.042, 4.228, 11.425], [0.043, 8.396, 11.448], [-4.503, 4.097, 12.972], [-4.544, 8.381, 12.814], [-1.485, 4.266, 12.814], [-1.48, 8.325, 12.813], [-7.416, 4.197, 13.002], [1.576, 4.204, 12.818], [1.54, 8.49, 12.971], [-4.493, 6.293, 12.795], [-4.469, 10.434, 12.768], [-1.482, 6.296, 12.751], [-1.504, 10.381, 12.769], [-7.396, 6.345, 12.767], [1.528, 6.292, 12.796], [-1.461, 2.208, 12.77], [-7.513, 17.018, 14.906], [-5.361, 15.266, 15.417], [-3.225, 13.291, 14.985], [-9.923, 15.714, 15.186], [-7.867, 13.669, 15.192], [-5.659, 11.899, 14.978], [-3.527, 9.93, 15.424], [-10.278, 12.365, 14.904], [-8.27, 10.309, 15.461], [-2.954, 16.788, 14.823], [-9.524, 19.078, 15.46], [-7.411, 18.888, 17.412], [-5.248, 16.958, 17.494], [-3.092, 15.076, 17.348], [-9.823, 17.315, 17.455], [-7.678, 15.427, 17.437], [-5.53, 13.5, 17.42], [-3.359, 11.694, 17.423], [-10.109, 13.96, 17.438], [-7.966, 12.071, 17.455], [-5.797, 10.115, 17.348], [-3.642, 8.232, 17.496], [-7.546, 17.173, 19.716], [-5.389, 15.266, 19.716], [-3.232, 13.359, 19.716], [-9.974, 15.647, 19.716], [-7.816, 13.74, 19.716], [-5.659, 11.833, 19.716], [-3.501, 9.926, 19.716], [-10.243, 12.215, 19.716], [-8.086, 10.308, 19.716], [-2.962, 16.791, 19.716], [-9.704, 19.08, 19.716], [-7.412, 18.889, 22.047], [-5.254, 16.982, 22.047], [-3.097, 15.075, 22.047], [-9.839, 17.363, 22.047], [-7.681, 15.456, 22.047], [-5.524, 13.549, 22.047], [-3.366, 11.642, 22.047], [-10.108, 13.931, 22.047], [-7.951, 12.024, 22.047], [-5.794, 10.117, 22.047], [-3.636, 8.21, 22.047]]}, "run_times": ["search of a film's placings with PET-MAD (128 atoms): 88 s on 16 vCPUs (AMD EPYC).", "r²SCAN+rVV10 relaxation of a slab, 5 runs (44 to 128 atoms): 41 to 285 s each on 16 vCPUs (AMD EPYC, Intel Xeon).", "r²SCAN+rVV10 levels of a slab (128 atoms): 78 s on 16 vCPUs (AMD EPYC)."]}